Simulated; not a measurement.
{"material": "amorphous In₁₆Te₈₄", "family": "selector and phase-change alloys", "design": {"base": "Te", "second": "In", "second_percent": 16, "third": null, "third_percent": 0, "fourth": null, "fourth_percent": 0}, "nominal_atomic_percent": {"In": 16.0, "Te": 84.0}, "method": "One cell of this glass. A learned potential (a NEP) made a melt of about 100 atoms at 1400 K. The DFT code then cooled it on r²SCAN+rVV10's own forces, from 1200 to 300 K at 14 K/ps under 0.3 GPa, at Γ, with large-core PAW datasets, a cutoff of 300 eV, a smearing of 0.15 eV, steps of 12 fs and a loose convergence of the electrons. It then relaxed the atoms and the volume at 0 K, with its usual datasets. One cell's values scatter about the glass's. The load was chosen to bring six trial glasses near their measured densities when a learned potential cooled them. So fast a quench leaves more disorder than a real glass has, and the composition may really crystallise or unmix. The DFT code calculated the cells in r²SCAN+rVV10 at Γ, without spin. A cell counts as relaxed if no force is over 0.15 eV/Å. A learned potential proposes how the ions follow a strain or a field, and directions in which it slides are pinned. That can leave one cell's modulus a fifth too high. The moduli are Voigt's averages, an upper bound. Neighbours are counted within 0.4 Å of the sum of their covalent radii but not across four-membered rings, and their means are over the atoms. The mean bond length averages each kind of bond's median. The formation energy is from the elements' crystals, in the same build and at the same cutoff but on their own k-meshes, with no correction. The electrons' responses are plain r²SCAN's. ε∞ and the Born charges are by perturbation theory, on a shifted 2×2×2 mesh. The spectrum is the DFT code's, of independent electrons on a 2×2×2 mesh, with the empty bands raised by HSE06's shift. Tauc's line is fitted where α is 100,000 to 400,000 per cm. The index is at 1550 nm, from that spectrum alone. The index leaves out the defects' absorption, below the Tauc gap or under 0.25 eV in r²SCAN. From that cut up to the foot of the range of Tauc's fit, or to 0.2 eV above the cut if that is higher, ε₂ is capped by a curve of Tauc's form, (1 − cut/E)², which is scaled to meet the spectrum there, so that ε₂ falls to zero with no step. That shape is a choice. The cut, and the share of ε₂ that the cap keeps, are the whole glass's. A nearly gapless cell's index can be a fifth from the others'. In plain r²SCAN this cell's gap is 0.33 eV at Γ, but 0.23 eV on the spectrum's mesh, so a gap at Γ overstates its band gap.", "check_against_measurements": "None of these values has been checked against measurements.", "atoms_in_the_cell": {"In": 16, "Te": 84}, "density_g_per_cm3": 5.771, "youngs_modulus_gpa": null, "mean_coordination": 2.62, "mean_bond_length_angstrom": 2.838, "formation_energy_ev_per_atom": -0.054, "refractive_index": 4.355, "tauc_gap_ev": 0.783, "bulk_modulus_gpa": null, "shear_modulus_gpa": null, "hse06_gap_between_levels_at_gamma_ev": 0.569, "failures": ["It gave no response to a field. Its gap in r²SCAN is under 0.25 eV, at Γ or on a 2×2×2 mesh, which is too narrow for a response to a field."], "structure_relaxed_by_dft": {"cubic_cell_side_angstrom": 15.344, "positions_angstrom": {"In": [[14.936, 7.501, 13.334], [3.55, 9.49, 6.477], [9.703, 7.144, 1.289], [3.284, 6.256, 1.106], [3.909, 2.915, 14.406], [11.919, 2.554, 5.608], [0.702, 14.16, 12.217], [12.971, 9.514, 2.66], [2.666, 10.546, 11.349], [10.535, 2.384, 1.546], [6.962, 6.754, 4.126], [4.073, 13.259, 5.505], [6.341, 11.98, 9.051], [11.947, 14.482, 3.784], [0.288, 2.445, 15.088], [8.426, 7.368, 13.108]], "Te": [[9.821, 13.767, 9.685], [11.495, 15.276, 0.486], [15.049, 11.51, 4.819], [6.645, 13.62, 6.705], [3.941, 4.586, 9.698], [12.263, 7.964, 0.413], [13.141, 6.808, 10.138], [0.063, 2.023, 10.813], [9.195, 8.525, 3.793], [8.286, 3.673, 6.746], [15.107, 13.058, 2.368], [8.191, 3.085, 15.099], [11.472, 1.628, 12.617], [12.439, 11.993, 15.26], [10.87, 4.6, 7.201], [3.529, 14.665, 11.904], [6.104, 0.401, 8.56], [14.648, 5.719, 6.01], [12.997, 10.318, 8.426], [13.783, 0.767, 6.887], [5.387, 1.628, 4.541], [7.699, 10.809, 1.499], [7.256, 8.155, 0.242], [3.942, 4.256, 6.989], [4.115, 10.6, 14.89], [3.776, 11.813, 3.135], [8.812, 14.682, 0.344], [6.816, 6.631, 10.954], [14.93, 4.529, 8.512], [8.81, 1.109, 13.012], [10.378, 6.967, 9.96], [8.744, 1.06, 8.933], [11.296, 11.843, 2.56], [8.016, 13.59, 2.961], [7.866, 4.103, 10.855], [7.777, 12.834, 11.303], [6.158, 10.1, 5.56], [10.485, 9.72, 7.745], [1.291, 8.694, 9.69], [2.449, 2.267, 1.588], [14.958, 15.137, 14.609], [6.835, 6.021, 6.877], [10.224, 11.662, 13.635], [10.168, 4.875, 2.972], [9.949, 1.14, 4.177], [2.359, 4.56, 3.12], [4.757, 9.238, 12.574], [2.406, 13.578, 1.562], [12.103, 12.608, 11.602], [10.326, 9.057, 11.982], [12.115, 8.135, 4.933], [3.531, 12.556, 9.495], [14.142, 3.501, 4.118], [12.916, 0.654, 9.546], [0.397, 9.844, 2.474], [13.291, 5.743, 2.263], [7.404, 4.289, 2.754], [5.049, 5.407, 14.516], [5.87, 0.024, 2.403], [1.885, 1.045, 9.03], [14.124, 10.051, 12.147], [11.362, 3.071, 10.153], [2.035, 11.884, 7.093], [1.376, 2.928, 6.981], [0.872, 11.408, 13.399], [2.994, 0.47, 5.392], [1.545, 6.537, 11.479], [1.317, 8.097, 0.148], [14.602, 13.334, 9.922], [14.508, 8.919, 6.425], [4.043, 8.363, 8.981], [7.026, 9.411, 8.095], [4.486, 0.183, 14.359], [13.172, 3.797, 0.225], [2.595, 7.55, 4.702], [13.081, 5.497, 12.631], [4.661, 8.088, 2.909], [14.497, 0.34, 3.419], [9.995, 11.635, 5.611], [11.776, 13.589, 6.49], [1.605, 3.653, 12.871], [5.457, 2.668, 10.982], [6.326, 12.238, 14.906], [9.883, 5.074, 14.106]]}}, "notes_on_the_results": {"why_null": "Values of youngs_modulus_gpa, bulk_modulus_gpa and shear_modulus_gpa that aren't known to be sound are left out."}, "run_times": ["melt and quench on a learned NEP in LAMMPS, and an anneal on PET-MAD-S 1.6, of which only 4 hot melts are used here, 6 runs (100 atoms): 605 to 1,158 s each on 4 vCPUs (AMD EPYC, Intel Xeon).", "r²SCAN+rVV10 dynamics in the DFT code, for one of a quench's four stages, 16 runs (100 atoms): 154 to 228 s each on one H100.", "r²SCAN+rVV10 relaxation, 4 runs (100 atoms): 133 to 587 s each on 8 vCPUs (AMD EPYC, Intel Xeon).", "r²SCAN optical spectrum and HSE06 levels in the DFT code, 4 runs (100 atoms): 193 to 323 s each on 16 vCPUs (AMD EPYC, Intel Xeon).", "r²SCAN+rVV10 elastic constants in the DFT code, with the ions' moves proposed by the learned potential PET-MAD-S 1.6, 4 runs (100 atoms): 214 to 312 s each on 16 vCPUs (AMD EPYC, Intel Xeon).", "r²SCAN response to a field in the DFT code, 3 runs (100 atoms): 26 to 36 s each on one H100.", "r²SCAN+rVV10 force constants in the DFT code, along moves proposed by the learned potential PET-MAD-S 1.6, 3 runs (100 atoms): 223 to 344 s each on 16 vCPUs (Intel Xeon)."]}